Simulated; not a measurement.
{"title": "Diffusion of Li through TaSi₂, by Si vacancies", "series": ["Guests in TaSi₂, on the Si site", "Li in silicides, on a non-metal's site"], "method": "Plane-wave PAW DFT in our DFT code, in a neutral periodic cell of the ideal crystal, of fixed size, at 0 K, with no zero-point energy or spin–orbit coupling. The learned potential PET-OMat-S 1.0 proposed starting structures, and gives none of the values. r²SCAN relaxed them with quicker settings: a 2×2×2 k-mesh, a smearing of 0.2 eV, coarser grids, larger cores for a host's late metals, and plane waves that fade out around 390 eV. r²SCAN's energies are single points at those structures, on a 5×5×5 mesh (interpolated from a coarser one) with that cutoff at 390 eV and a search for lower electronic and magnetic states, and are extrapolated from a smearing of 0.1 eV to none. PBEsol, RPBE and optB86b-vdW gave single points on the coarse mesh, with spin only where r²SCAN has moments and with those structures stretched to each one's own lattice, and take r²SCAN's correction for the mesh. Tantalum has 13 valence electrons.", "search": "The potential found 29 forms and tried 79 paths between them. r²SCAN then made 19 relaxations, screened the saddles that could matter by single points, and made 10 climbing-image elastic bands, from bent starts. No saddle's vibrations were calculated. The search allows one vacancy, within 5.5 Å of the guest, and at most one host atom on a wrong site, so it leaves out clusters of vacancies. This is diffusion through the perfect lattice, while in a real film grain boundaries are often much faster.", "definitions": "The migration barrier is the highest saddle of the lowest path found on which the guest can travel without end, over the defect's lowest form. The pair has to travel as a whole, so the vacancy must also get round the guest, or leave it and come back. A binding energy is positive where the two attract. The activation energies are the highest saddle over the lone guest on its site, with and without the cost of making the vacancy, and hold at low temperature while few guests are paired. But where a vacancy costs less than the binding energy, most guests on these sites are paired in equilibrium, so the one with equilibrium vacancies counts from the pair, and equals the migration barrier. Clusters aren't allowed for. A guest that prefers another sort of site has to pay that difference too. A removed host atom goes to a reservoir at either of two limits. Each is where the host meets that pure element (body-centred cubic Ta; diamond-cubic Si) or, if that comes first, where the other element's vacancies cost nothing. Each method has its own limits, which are named as in r²SCAN. These are outer bounds, which ignore antisites, the host's other compounds and any that the guest would form. A relaxation volume is by how much the defect would swell the crystal at a fixed shape (which the bulk modulus also assumes), and directions are on the conventional cell's three axes.", "known_errors": "Against measurements, the main method's activation energies with equilibrium vacancies, taken at a pure element's chemical potential or midway between the two and not at these records' narrower limits, were 51% off on average (2.25 eV, and at worst 101% too high, for Mo in MoSi₂) for 10 cases in TiC, ZrC, NbC, NiAl, MoSi₂, TiSi₂, CoSi₂ and TiN, and 9 were too high. That misses our mark for the values. The other functionals erred alike. The cell's size and the search's limits explain a part. The rest, which wasn't tested, is probably that real samples are off stoichiometry, and diffuse by clusters of defects or along boundaries. So diffusion in a real film may be many decades faster. The barrier wasn't checked apart from the other terms. In tests, a final mesh 1.6 times as dense moved 9 barriers by 0.01 eV on average (0.4% of their size, and 0.03 eV at most), and 21 vacancies' formation energies by 0.03 eV on average (1.4% of their size, and 0.13 eV at most). Cells of twice the size moved 14 barriers by 0.09 eV on average (3.0% of their size, and 0.39 eV at most), and 12 vacancies' formation energies by 0.07 eV on average (2.3% of their size, and 0.29 eV at most). VASP in our DFT code's place moved 7 barriers by 0.01 eV on average (0.3% of their size, and 0.02 eV at most), and 4 vacancies' formation energies by 0.01 eV on average (0.3% of their size, and 0.02 eV at most). The search can miss a lower path or form. Of 53 routes that a test searched again, twice as hard and with other potentials, 4 ended with a saddle or a resting form over 0.1 eV lower, and 2 with one that much higher, by up to 23% of the barrier. Binding energies are less sure in proportion. The denser mesh moved 7 of them by 0.03 eV on average (9% of their size, and 0.06 eV at most), and the larger cells moved 10 by 0.04 eV (10%, and 0.14 eV at most).", "doubts": ["Some of these results are doubtful; see the notes after them."], "host": {"name": "TaSi₂", "structure": "CrSi₂ type", "space_group": "P6_222 (180)", "r²SCAN lattice constants, Å": [4.777, 4.777, 6.556], "r²SCAN bulk modulus, GPa": 196, "supercell": "162 sites, at least 13.11 Å from their images", "formation energy, eV per atom": {"r²SCAN": -0.46, "PBEsol": -0.58, "RPBE": -0.44, "optB86b-vdW": -0.45}, "r²SCAN mean Bader charges, e": {"Ta": 0.94, "Si": -0.47}, "r²SCAN chemical potentials, in eV from the pure elements'": {"Ta-rich": {"Ta": 0.0, "Si": -0.69}, "Si-rich": {"Ta": -1.38, "Si": 0.0}}}, "values": {"migration barrier, eV": {"r²SCAN": 0.7, "PBEsol": 0.7, "RPBE": 0.63, "optB86b-vdW": 0.59}, "vacancy's formation energy, eV": {"against pure Si": {"r²SCAN": 1.99, "PBEsol": 2.31, "RPBE": 1.81, "optB86b-vdW": 1.97}, "Ta-rich": {"r²SCAN": 1.3, "PBEsol": 1.44, "RPBE": 1.15, "optB86b-vdW": 1.29}, "Si-rich": {"r²SCAN": 1.99, "PBEsol": 2.31, "RPBE": 1.81, "optB86b-vdW": 1.97}}, "activation energy with equilibrium vacancies, eV": {"Ta-rich": {"r²SCAN": 2.12, "PBEsol": 2.26, "RPBE": 1.9, "optB86b-vdW": 2.0}, "Si-rich": {"r²SCAN": 2.81, "PBEsol": 3.14, "RPBE": 2.57, "optB86b-vdW": 2.68}}, "binding energy of the lowest pair, eV": {"r²SCAN": -0.12, "PBEsol": -0.12, "RPBE": -0.13, "optB86b-vdW": -0.13}, "activation energy at a fixed concentration of vacancies, eV": {"r²SCAN": 0.82, "PBEsol": 0.82, "RPBE": 0.76, "optB86b-vdW": 0.72}, "r²SCAN binding energy of a pair 5.41 Å apart, eV": -0.12, "the path's highest hop that moves the guest": {"in which": "the guest moves 2.26 Å", "its top over the lowest pair, eV": {"r²SCAN": 0.24, "PBEsol": 0.27, "RPBE": 0.27, "optB86b-vdW": 0.29}}, "directions": "That barrier is for travel along [0 0 1] or any equivalent. A vacancy that goes further than 5.5 Å from the guest wasn't tried, and might open more directions at that barrier.", "migration barrier in all three dimensions (an upper bound), eV": {"r²SCAN": 1.41, "PBEsol": 1.33, "RPBE": 1.29, "optB86b-vdW": 1.32}, "agreement": "r²SCAN, PBEsol, RPBE and optB86b-vdW put the migration barrier from 0.59 to 0.70 eV, a spread of 16% of r²SCAN's value."}, "rates": {"about": "Each is log₁₀ of a rate in s⁻¹, as ν exp(−E/kT) with that functional's energy. ν is 4.7 THz, the frequency in a sine-shaped well of the limiting hop's r²SCAN height, length and mass. That leaves out the entropy and the number of equivalent hops, which can add two or more decades, and an error of 0.1 eV is 0.75 decades at 400 °C.", "one pair's passages over the highest saddle": {"100 °C": {"r²SCAN": 3.2, "PBEsol": 3.2, "RPBE": 4.2, "optB86b-vdW": 4.8}, "400 °C": {"r²SCAN": 7.4, "PBEsol": 7.4, "RPBE": 8.0, "optB86b-vdW": 8.3}, "800 °C": {"r²SCAN": 9.4, "PBEsol": 9.4, "RPBE": 9.7, "optB86b-vdW": 9.9}}}, "the lowest form, in r²SCAN": {"form": "The guest is on a site of Si, 0.08 Å from its centre. Empty site: Si (5.4 Å from the guest).", "guest's nearest atoms' distances, Å": {"Si": [2.51, 2.52, 2.64, 2.68, 2.71, 3.15, 3.15, 3.21, 3.23], "Ta": [2.66, 2.66, 2.81, 2.83, 2.84]}, "guest's Bader charge, e": 0.82, "guest's Bader volume, Å³": 2.8, "guest's moment, μB": 0.0, "relaxation volume, Å³": 0.7, "atoms around the guest (x y z from it, Å)": "Si -1.17 0.60 2.14; Si -0.06 -1.32 -2.14; Si -2.29 -1.33 0.00; Ta -0.02 1.40 -2.26; Ta 1.21 -0.72 2.26; Si 2.34 -1.30 0.00; Si 0.06 2.71 0.02; Ta -2.43 1.40 0.00; Ta -0.01 -2.83 -0.01; Ta 2.47 1.41 0.00; Si -2.30 -0.05 -2.15; Si -1.18 -1.98 2.15; Si 2.37 -0.02 -2.17; Si 1.17 2.10 2.16"}, "the highest saddle, in r²SCAN": {"on a hop in which": "an atom of Si moves 2.31 Å", "that atom's nearest atoms' distances, Å": {"Si": [2.33], "Li": [2.39], "Ta": [2.48, 2.51, 2.99]}, "guest's nearest atoms' distances, Å": {"Si": [2.39, 2.5, 2.63, 2.67, 2.68, 3.11], "Ta": [2.6, 2.67, 2.77, 2.84, 2.88]}, "guest's Bader charge, e": 0.82, "guest's Bader volume, Å³": 2.8, "guest's moment, μB": 0.0, "relaxation volume, Å³": 3.5, "atoms around the guest (x y z from it, Å)": "Si -1.98 -0.68 -1.15; Si -1.26 0.56 2.09; Ta 1.14 -0.74 2.22; Si 2.27 -1.32 -0.04; Ta -0.12 1.36 -2.29; Si -0.03 2.67 -0.04; Si -0.08 -1.41 -2.28; Ta 2.38 1.40 -0.05; Ta -0.09 -2.84 -0.07; Ta -2.50 1.44 0.01; Si -1.30 -1.96 2.03; Si 1.09 2.05 2.11; Si 2.29 -0.04 -2.21"}, "path": {"about": "Energies here are r²SCAN's with the quicker settings, over form A, which is the lowest with the final ones. These hops can be repeated without end, and each round advances the guest by 2.19 Å along [0 0 1] on average.", "forms": {"A": {"energy, eV": 0.0, "form": "The guest is on a site of Si, 0.08 Å from its centre. Empty site: Si (5.4 Å from the guest)."}, "B": {"energy, eV": 0.0, "form": "The guest is on a site of Si, 0.09 Å from its centre. Empty site: Si (4.6 Å from the guest)."}, "C": {"energy, eV": 0.07, "form": "The guest is on a site of Si, 0.06 Å from its centre. Empty site: Si (4.3 Å from the guest)."}, "D": {"energy, eV": 0.23, "form": "The guest is on a site of Si, 0.06 Å from its centre. Empty site: Si (3.2 Å from the guest)."}, "E": {"energy, eV": 0.01, "form": "The guest is on a site of Si, 0.18 Å from its centre. Empty site: Si (2.4 Å from the guest)."}, "F": {"energy, eV": 0.03, "form": "The guest is on a site of Si, 0.16 Å from its centre. Empty site: Si (2.4 Å from the guest)."}}, "hops": [{"from": "B", "to": "C", "in which": "an atom of Si moves 2.54 Å", "top, eV": 0.51}, {"from": "C", "to": "D", "in which": "an atom of Si moves 2.55 Å", "top, eV": 0.68}, {"from": "D", "to": "E", "in which": "an atom of Si moves 2.31 Å", "top, eV": 0.71}, {"from": "E", "to": "D", "in which": "an atom of Si moves 2.31 Å", "top, eV": 0.71}, {"from": "D", "to": "F", "in which": "an atom of Si moves 2.38 Å", "top, eV": 0.58}, {"from": "F", "to": "F", "in which": "the guest moves 2.26 Å", "top, eV": 0.29}, {"from": "F", "to": "D", "in which": "an atom of Si moves 2.38 Å", "top, eV": 0.58}, {"from": "D", "to": "C", "in which": "an atom of Si moves 2.55 Å", "top, eV": 0.68}, {"from": "C", "to": "B", "in which": "an atom of Si moves 2.54 Å", "top, eV": 0.51}]}, "notes_on_the_results": {"doubts": ["With the quicker settings r²SCAN also found a structure 0.10 eV under the lowest pair, in which the defect has come apart or disordered the host. It isn't counted."]}, "run_times": ["r²SCAN relaxation of the perfect supercell, in our DFT code (162 atoms): 145 s on 16 vCPUs (AMD EPYC).", "r²SCAN single points at the full cutoff, on the fine mesh with a search for lower electronic states, and on the coarse mesh, in our DFT code, 10 runs (161 to 162 atoms): 329 to 973 s each on 32 vCPUs (AMD EPYC, Intel Xeon).", "single points in PBEsol, RPBE, optB86b-vdW, in our DFT code, 4 runs (161 to 162 atoms): 167 to 1,671 s each on 8 vCPUs (AMD EPYC).", "relaxations of a reference crystal or molecule in each functional, in our DFT code, 8 runs (1 to 9 atoms): 5 to 43 s each on 8 vCPUs (AMD EPYC).", "a search for forms and paths with the learned potential PET-OMat-S 1.0, which only proposes structures (161 atoms): 1,004 s on 8 vCPUs (AMD EPYC).", "a stretch of the search for the lowest path, which is many r²SCAN relaxations and elastic bands, in our DFT code, 3 runs (161 atoms): 953 to 2,887 s each on 16 vCPUs (AMD EPYC).", "a search for single sites' forms with the learned potential PET-OMat-S 1.0, which only proposes structures, 2 runs (161 to 162 atoms): 59 to 224 s each on 4 vCPUs (AMD EPYC, Intel Xeon).", "r²SCAN relaxations of one site, in our DFT code, 2 runs (161 to 162 atoms): 198 to 358 s each on 8 vCPUs (AMD EPYC)."]}